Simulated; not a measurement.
{"what": "Decomposition of Al(N(CH3)2)2(acac) in the gas", "formula": "AlC9H19N2O2", "abbreviations": {"acac": "acetylacetonate, C5H7O2"}, "about": "The first step by which one uncharged molecule falls into two, in the gas, which competes with atomic layer deposition. Routes of several steps, chains of radicals, reactions between molecules and those on surfaces weren't searched, and any of them can be far faster. The molecule is a precursor, a co-reactant or a possible by-product of a cycle that deposits a conductor, and may never have been made. Formulas show which atoms are joined, and no multiple bonds.", "method": {"program": "The DFT code, in Gaussian basis sets, with all electrons and scalar relativity (X2C), but for the values that are marked as in plane waves.", "search": "The learned potential OrbMol-v2 searched each species' shapes, conformers and spins. It also ranked the breaking of every bond outside a ring, and the usual eliminations, in which an atom or group moves through a ring of up to six to another that then leaves. It sought the saddles of up to six with low products. DFT followed the loss of each ligand from a metal, and what the potential found likeliest of the rest. Retro-ene steps, those that break two bonds of a ring, and most within one alkyl group weren't searched.", "structures": "The lowest few forms of each low spin, and the saddles, were relaxed in PBE0-D3(BJ), which also gave the harmonic vibrations. That used x2c-TZVPPall on C and H, and the energies' basis on other atoms.", "energies": "Single points on those structures, each with a search for lower electronic states, in x2c-TZVPPall (quadruple zeta from K on) with added diffuse functions, and with no counterpoise correction. Open shells are unrestricted, and so is a singlet where that lowers it. Each species has the spin that is lowest in ωB97M-V, which is the main method, and a saddle has the molecule's. ωB97M(2) is a double hybrid, which can fail badly for a partly filled d shell.", "CCSD(T)": "On restricted Hartree–Fock orbitals, in x2c-TZVPPall, plus MP2's change on going to x2c-QZVPPall with added diffuse functions. Hf to Hg instead have cc-pwCVTZ-PP and cc-pwCVQZ-PP, with core potentials. The valence is correlated, with any shells just under it. It isn't extrapolated to a complete basis.", "plane_waves": "Four functionals that are used on metals' surfaces are shown for comparison, and enter no rate. They are PAW single points on the same structures and spins, with 10 Å or more between periodic images, and cutoffs centred on 510 or 570 eV. RPBE has no dispersion, and optB88-vdW is close kin to rev-vdW-DF2, so their agreement shows little.", "thermal_terms": "An ideal gas of rigid rotors with unscaled harmonic vibrations, in one conformer. The entropy of modes under about 100 cm⁻¹ is damped by Grimme's formula. All the methods share these terms, and the spin–orbit shift.", "charges_and_bond_orders": "Intrinsic charges come from the DFT code's own form of intrinsic atomic orbitals, and bond orders are Wiberg–Mayer indices in similar orbitals.", "rates": "A channel with a saddle has transition-state theory's rate, with no tunnelling. One without is a rough ceiling, as no path was calculated: the equilibrium constant, times the rate at which its products would rejoin at every collision of hard spheres 5 Å across. That ceiling and kT/h cap every channel. A barrier to rejoining, a change of spin or the need to line up can make the real rate lower by powers of ten. Each is then slowed to 100 Pa of N2 by Lindemann and Hinshelwood's formula, with strong collisions and harmonic states. They're forward rates alone, and an error of 10 kJ/mol changes one 8-fold at 300 °C. The shared entropies' error can be tenfold too, and isn't in the spread."}, "check_against_measurements": "A check on 9 measured activation energies (of β-hydride elimination from alkyls of B, Al and Ga, and of the decay of SiH4, Si2H6 and GeH4) missed its marks, as only 5 gave a saddle in PBE0. With ωB97M-V added for such saddles, 9 of the same cases give one, and ωB97M-V is off by a mean of 10 kJ/mol (6.3%), and most on Si2H6, whose saddle lies under its products. Its changes between like molecules are 83% off, and too few are clear for a verdict. On 36 measured main-group bond enthalpies (nearly all to H, halogens or alkyls, and none of them to Ga or In), ωB97M-V is off by a mean of 10 kJ/mol (3.1%), and passes the marks that were set beforehand. Those had too few cases like this molecule's fastest channel to check it. Against 5 measured rates of silanes' and aluminium alkyls' eliminations at high pressure, the rates were off by a mean factor of 18.1 in ωB97M-V, 19.8 in PBE0-D3(BJ) and 86.0 in r²SCAN-D4. As free-energy barriers, in ωB97M-V, 8 differences between them of over 0.2 eV (0.68 on average) were 29% off, and 100% had the right sign. So ωB97M-V missed our pass mark (tenfold, with differences under 50% off and 85% right in sign). No transition metal's rate was checked, nor the slowing at low pressure.", "searched": {"starts_of_the_molecule": 36, "channels_ranked_by_the_learned_potential": 15, "saddles_sought": 5, "saddles_that_it_found": 4}, "channels": [{"reaction": "Al(N(CH3)2)2(acac) → Al(CH3C(O)CHC(CH2)O)(N(CH3)2) + HN(CH3)2", "how": "H moves from C to N through a ring of 6 atoms, and the bond between that N and Al breaks", "products_less_the_molecule": {"enthalpy_at_298_K_kJ_per_mol": {"ωB97M-V": 179.6, "PBE0-D3(BJ)": 183.4, "r²SCAN-D4": 189.3, "ωB97M(2)": 176.7, "CCSD(T)": 166.4}, "agreement": "They agree on its sign, and span 23 kJ/mol, or 13% of ωB97M-V's.", "the_same_in_plane_waves": {"rev-vdW-DF2": 175.0, "r²SCAN+rVV10": 190.6, "optB88-vdW": 180.5, "RPBE": 140.5}, "PBE0-D3(BJ)_entropy_at_298_K_and_1_bar_J_per_mol_K": 163}, "saddle": {"notes": "It's the lowest of 24 tries with the learned potential, refined in PBE0-D3(BJ). Only the potential's own saddle, which lies close by, was followed downhill to both sides. In ωB97M-V's enthalpy it lies below the separate products.", "over_the_molecule": {"enthalpy_at_298_K_kJ_per_mol": {"ωB97M-V": 126.2, "PBE0-D3(BJ)": 115.9, "r²SCAN-D4": 111.5, "ωB97M(2)": 125.7, "CCSD(T)": 122.3}, "agreement": "They agree on its sign, and span 15 kJ/mol, or 12% of ωB97M-V's.", "the_same_in_plane_waves": {"rev-vdW-DF2": 104.8, "r²SCAN+rVV10": 110.3, "optB88-vdW": 109.3, "RPBE": 126.7}, "PBE0-D3(BJ)_entropy_at_298_K_and_1_bar_J_per_mol_K": -26}, "in_PBE0-D3(BJ)": {"imaginary_wavenumber_cm⁻¹": 1336, "breaking": [{"bond": "C–H", "length_Å": 1.365, "PBE0_order": 0.47}, {"bond": "Al–N", "length_Å": 1.904, "PBE0_order": 0.58}], "forming": [{"bond": "N–H", "length_Å": 1.454, "PBE0_order": 0.34}], "atoms_Å": "Al 0.000 0.000 0.000; C -2.129 -3.390 -0.605; H -3.183 -3.618 -0.458; H -1.846 -3.635 -1.631; H -1.522 -4.019 0.051; C -1.824 -1.953 -0.351; O -0.563 -1.634 -0.498; C -2.791 -1.079 0.075; H -3.755 -1.466 0.371; C -2.468 0.291 0.350; C -2.794 0.907 1.573; H -2.715 1.989 1.615; H -3.573 0.459 2.180; H -1.538 0.510 1.927; O -1.536 0.865 -0.363; C 0.575 1.210 2.522; H 1.622 0.957 2.725; H 0.563 2.087 1.872; H 0.109 1.484 3.476; N -0.141 0.109 1.895; C -0.102 -1.080 2.731; H -0.580 -0.893 3.700; H -0.630 -1.901 2.246; H 0.926 -1.407 2.929; C 1.478 1.312 -2.023; H 0.462 1.438 -2.404; H 2.044 0.734 -2.770; H 1.935 2.312 -1.977; N 1.469 0.674 -0.733; C 2.788 0.515 -0.187; H 3.438 -0.090 -0.838; H 2.755 0.016 0.786; H 3.292 1.482 -0.041"}}, "forward_rate_at_300_°C": {"log10_per_s_in_100_Pa_of_N2": {"ωB97M-V": 0.4, "PBE0-D3(BJ)": 1.4, "r²SCAN-D4": 1.3, "ωB97M(2)": 0.5, "CCSD(T)": 0.8}, "in_ωB97M-V": {"at_high_pressure": {"log10_per_s": 0.4, "Arrhenius_energy_kJ_per_mol": 135, "log10_of_the_prefactor_per_s": 12.7}, "log10_of_the_share_of_10_Pa_of_this_reactant_that_this_step_alone_would_split_at_equilibrium": -1.8}}}, {"reaction": "Al(N(CH3)2)2(acac) → Al(N(CH3)2)(CH3N)(acac) + CH3", "how": "a covalent bond breaks", "products_less_the_molecule": {"enthalpy_at_298_K_kJ_per_mol": {"ωB97M-V": 363.6, "PBE0-D3(BJ)": 353.8, "r²SCAN-D4": 327.4, "ωB97M(2)": 370.3, "CCSD(T)": 363.0}, "agreement": "They agree on its sign, and span 43 kJ/mol, or 12% of ωB97M-V's.", "the_same_in_plane_waves": {"rev-vdW-DF2": 357.1, "r²SCAN+rVV10": 329.6, "optB88-vdW": 348.4, "RPBE": 309.0}, "PBE0-D3(BJ)_entropy_at_298_K_and_1_bar_J_per_mol_K": 192}, "ceiling_on_the_forward_rate_at_300_°C": {"log10_per_s_in_100_Pa_of_N2": {"ωB97M-V": -13.1, "PBE0-D3(BJ)": -12.2, "r²SCAN-D4": -9.8, "ωB97M(2)": -13.7, "CCSD(T)": -13.1}, "in_ωB97M-V": {"at_high_pressure": {"log10_per_s": -13.1, "Arrhenius_energy_kJ_per_mol": 362, "log10_of_the_prefactor_per_s": 19.9}, "log10_of_the_share_of_10_Pa_of_this_reactant_that_this_step_alone_would_split_at_equilibrium": -9.5}}}, {"reaction": "Al(N(CH3)2)2(acac) → Al(N(CH3)2)(acac) + N(CH3)2", "how": "a ligand leaves the metal", "products_less_the_molecule": {"enthalpy_at_298_K_kJ_per_mol": {"ωB97M-V": 364.9, "PBE0-D3(BJ)": 347.2, "r²SCAN-D4": 338.4, "ωB97M(2)": 370.8, "CCSD(T)": 360.5}, "agreement": "They agree on its sign, and span 32 kJ/mol, or 9% of ωB97M-V's.", "the_same_in_plane_waves": {"rev-vdW-DF2": 349.4, "r²SCAN+rVV10": 339.5, "optB88-vdW": 351.2, "RPBE": 301.7}, "PBE0-D3(BJ)_entropy_at_298_K_and_1_bar_J_per_mol_K": 185}, "ceiling_on_the_forward_rate_at_300_°C": {"log10_per_s_in_100_Pa_of_N2": {"ωB97M-V": -13.6, "PBE0-D3(BJ)": -11.9, "r²SCAN-D4": -11.1, "ωB97M(2)": -14.1, "CCSD(T)": -13.2}, "in_ωB97M-V": {"at_high_pressure": {"log10_per_s": -13.6, "Arrhenius_energy_kJ_per_mol": 366, "log10_of_the_prefactor_per_s": 19.8}, "log10_of_the_share_of_10_Pa_of_this_reactant_that_this_step_alone_would_split_at_equilibrium": -9.7}}}, {"reaction": "Al(N(CH3)2)2(acac) → Al(N(CH3)2)2 + acac", "how": "a ligand leaves the metal", "products_less_the_molecule": {"enthalpy_at_298_K_kJ_per_mol": {"ωB97M-V": 572.7, "PBE0-D3(BJ)": 545.6, "r²SCAN-D4": 546.8, "ωB97M(2)": 560.6, "CCSD(T)": 558.8}, "agreement": "They agree on its sign, and span 27 kJ/mol, or 5% of ωB97M-V's.", "the_same_in_plane_waves": {"rev-vdW-DF2": 534.7, "r²SCAN+rVV10": 550.7, "optB88-vdW": 539.6, "RPBE": 472.4}, "PBE0-D3(BJ)_entropy_at_298_K_and_1_bar_J_per_mol_K": 219}, "ceiling_on_the_forward_rate_at_300_°C": {"log10_per_s_in_100_Pa_of_N2": {"ωB97M-V": -30.8, "PBE0-D3(BJ)": -28.4, "r²SCAN-D4": -28.5, "ωB97M(2)": -29.7, "CCSD(T)": -29.6}, "in_ωB97M-V": {"at_high_pressure": {"log10_per_s": -30.8, "Arrhenius_energy_kJ_per_mol": 574, "log10_of_the_prefactor_per_s": 21.4}, "log10_of_the_share_of_10_Pa_of_this_reactant_that_this_step_alone_would_split_at_equilibrium": -18.2}}}, {"reaction": "Al(N(CH3)2)2(acac) → Al(N(CH3)2)2(CH3) + CH3C(O)CHCO", "how": "an elimination", "products_less_the_molecule": {"enthalpy_at_298_K_kJ_per_mol": {"ωB97M-V": 332.4, "PBE0-D3(BJ)": 336.9, "r²SCAN-D4": 334.4, "ωB97M(2)": 327.4, "CCSD(T)": 332.3}, "agreement": "They agree on its sign, and span 9 kJ/mol, or 3% of ωB97M-V's.", "the_same_in_plane_waves": {"rev-vdW-DF2": 315.7, "r²SCAN+rVV10": 340.0, "optB88-vdW": 319.7, "RPBE": 253.9}, "PBE0-D3(BJ)_entropy_at_298_K_and_1_bar_J_per_mol_K": 217}, "saddle": "In 24 tries the learned potential found no saddle that joins these, which doesn't show that there is none. It has no rate."}], "these_channels_together": {"conditions": "10 Pa of the vapour in 100 Pa of N2. In ωB97M-V at 300 °C the fastest is Al(N(CH3)2)2(acac) → Al(CH3C(O)CHC(CH2)O)(N(CH3)2) + HN(CH3)2, which has the rate of its saddle. It's for single molecules, with no oligomer counted.", "fastest_of_them_at_300_°C": "the same in every method", "log10_of_the_forward_rate_per_s": {"100 °C": {"ωB97M-V": -6.7, "PBE0-D3(BJ)": -7.2, "r²SCAN-D4": -8.0, "ωB97M(2)": -6.2, "CCSD(T)": -5.5}, "200 °C": {"ωB97M-V": -2.1, "PBE0-D3(BJ)": -1.7, "r²SCAN-D4": -2.4, "ωB97M(2)": -2.1, "CCSD(T)": -1.7}, "300 °C": {"ωB97M-V": 0.4, "PBE0-D3(BJ)": 1.4, "r²SCAN-D4": 1.3, "ωB97M(2)": 0.5, "CCSD(T)": 0.8}, "400 °C": {"ωB97M-V": 2.3, "PBE0-D3(BJ)": 3.1, "r²SCAN-D4": 3.4, "ωB97M(2)": 2.3, "CCSD(T)": 2.6}}, "spread_across_methods_in_powers_of_ten": {"100 °C": 2.5, "200 °C": 0.7, "300 °C": 0.9, "400 °C": 1.1}, "°C_at_which_the_forward_rate_reaches_0.01_per_s": {"ωB97M-V": 205, "PBE0-D3(BJ)": 195, "r²SCAN-D4": 210, "ωB97M(2)": 200, "CCSD(T)": 190}, "°C_at_which_Al(N(CH3)2)2(acac) → Al(CH3C(O)CHC(CH2)O)(N(CH3)2) + HN(CH3)2_alone_would_split_1%_of_10_Pa_of_its_reactant_at_equilibrium": {"ωB97M-V": 285, "PBE0-D3(BJ)": 295, "r²SCAN-D4": 315, "ωB97M(2)": 275, "CCSD(T)": 245}}, "species": [{"species": "Al(N(CH3)2)2(acac)", "spin_in_ωB97M-V": "singlet", "in_PBE0-D3(BJ)": {"ligands": [{"ligand": "acac", "count": 1, "distances_Å": {"Al–O": [1.833, 1.833]}, "summed_bond_order": 0.94, "intrinsic_charge_e": -0.38}, {"ligand": "N(CH3)2", "count": 2, "distances_Å": {"Al–N": [1.787]}, "summed_bond_order": 0.78, "intrinsic_charge_e": -0.45}], "centre's_charge_e": {"intrinsic": 1.28, "Bader": 2.51}, "dipole_moment_D": 4.83, "highest_filled_level_eV": -5.34, "orbital_gap_eV": 3.42, "zero_point_energy_kJ_per_mol": 730.4, "entropy_at_298_K_J_per_mol_K": 567, "atoms_Å": "Al 0.000 0.000 0.000; C -2.191 -3.292 -1.188; H -3.232 -3.455 -1.456; H -1.548 -3.569 -2.026; H -1.921 -3.940 -0.353; C -1.913 -1.875 -0.812; O -0.708 -1.616 -0.494; C -2.936 -0.927 -0.819; H -3.930 -1.241 -1.095; C -2.727 0.411 -0.481; C -3.860 1.381 -0.496; H -3.622 2.195 -1.184; H -4.800 0.919 -0.787; H -3.960 1.824 0.497; O -1.596 0.889 -0.147; C 1.525 0.727 2.273; H 2.447 0.237 2.626; H 1.817 1.504 1.562; H 1.079 1.229 3.146; N 0.618 -0.208 1.664; C 0.212 -1.238 2.579; H -0.309 -0.832 3.460; H -0.462 -1.948 2.095; H 1.072 -1.812 2.957; C 0.701 1.519 -2.329; H -0.381 1.669 -2.338; H 0.976 1.030 -3.278; H 1.167 2.517 -2.341; N 1.107 0.753 -1.184; C 2.531 0.562 -1.141; H 2.906 0.034 -2.032; H 2.818 -0.027 -0.267; H 3.074 1.519 -1.089"}}, {"species": "Al(N(CH3)2)(acac)", "spin_in_ωB97M-V": "doublet", "in_PBE0-D3(BJ)": {"ligands": [{"ligand": "acac", "count": 1, "distances_Å": {"Al–O": [1.706, 1.706]}, "summed_bond_order": 1.42, "intrinsic_charge_e": -1.08}, {"ligand": "N(CH3)2", "count": 1, "distances_Å": {"Al–N": [1.749]}, "summed_bond_order": 0.91, "intrinsic_charge_e": -0.36}], "centre's_charge_e": {"intrinsic": 1.44, "Bader": 2.48}, "atoms_Å": "Al 0.000 0.000 0.000; C 3.640 0.024 1.613; H 3.764 1.102 1.761; H 4.588 -0.390 1.269; H 3.410 -0.404 2.595; C 2.552 -0.255 0.646; O 1.338 0.249 1.027; C 2.724 -0.957 -0.539; H 3.729 -1.308 -0.738; C 1.773 -1.266 -1.501; C 2.062 -2.024 -2.741; H 1.813 -1.431 -3.628; H 1.456 -2.935 -2.793; H 3.113 -2.304 -2.796; O 0.464 -0.886 -1.382; C -1.987 1.326 1.491; H -1.121 1.479 2.139; H -2.756 0.807 2.077; H -2.386 2.314 1.226; N -1.623 0.573 0.314; C -2.733 0.341 -0.581; H -3.165 1.285 -0.937; H -2.415 -0.231 -1.455; H -3.535 -0.222 -0.086"}}, {"species": "N(CH3)2", "spin_in_ωB97M-V": "doublet", "in_PBE0-D3(BJ)": {"bond_lengths_Å": {"C–H": [1.09, 1.1], "C–N": [1.43]}, "atoms_Å": "C 0.000 0.000 0.000; H 0.303 0.885 -0.580; H 0.842 -0.690 0.051; H -0.813 -0.475 -0.570; N -0.434 0.366 1.310; C -1.540 1.269 1.267; H -2.394 0.826 0.733; H -1.858 1.538 2.274; H -1.280 2.189 0.720"}}, {"species": "Al(N(CH3)2)2", "spin_in_ωB97M-V": "doublet", "in_PBE0-D3(BJ)": {"ligands": [{"ligand": "N(CH3)2", "count": 2, "distances_Å": {"Al–N": [1.789]}, "summed_bond_order": 0.92, "intrinsic_charge_e": -0.38}], "centre's_charge_e": {"intrinsic": 0.76, "Bader": 1.62}, "atoms_Å": "Al 0.000 0.000 0.000; C -2.365 0.733 1.446; H -3.375 0.369 1.206; H -2.200 1.654 0.884; H -2.362 0.993 2.514; N -1.354 -0.249 1.142; C -1.490 -1.437 1.948; H -0.691 -2.150 1.729; H -1.446 -1.208 3.022; H -2.447 -1.946 1.763; C 0.956 1.771 -2.008; H 1.896 1.406 -1.586; H 0.951 1.518 -3.077; H 0.963 2.867 -1.933; N -0.173 1.197 -1.318; C -1.429 1.620 -1.886; H -1.481 1.390 -2.959; H -1.581 2.704 -1.780; H -2.268 1.117 -1.402"}}, {"species": "acac", "spin_in_ωB97M-V": "doublet", "in_PBE0-D3(BJ)": {"bond_lengths_Å": {"C–H": [1.08, 1.09], "C–C": [1.46, 1.5], "C–O": [1.22]}, "atoms_Å": "C 0.000 0.000 0.000; H -0.935 0.480 0.280; H 0.037 -1.022 0.381; H 0.848 0.515 0.453; C 0.118 0.008 -1.492; O -0.749 0.499 -2.202; C 1.276 -0.571 -2.166; H 1.235 -0.497 -3.248; C 2.431 -1.211 -1.556; C 3.485 -1.723 -2.500; H 3.055 -2.457 -3.186; H 4.295 -2.178 -1.937; H 3.875 -0.906 -3.112; O 2.542 -1.328 -0.346"}}, {"species": "Al(N(CH3)2)(CH3N)(acac)", "spin_in_ωB97M-V": "doublet", "in_PBE0-D3(BJ)": {"ligands": [{"ligand": "acac", "count": 1, "distances_Å": {"Al–O": [1.828, 1.831]}, "summed_bond_order": 0.95, "intrinsic_charge_e": -0.39}, {"ligand": "CH3N", "count": 1, "distances_Å": {"Al–N": [1.807]}, "summed_bond_order": 0.8, "intrinsic_charge_e": -0.46}, {"ligand": "N(CH3)2", "count": 1, "distances_Å": {"Al–N": [1.782]}, "summed_bond_order": 0.77, "intrinsic_charge_e": -0.45}], "centre's_charge_e": {"intrinsic": 1.29, "Bader": 2.51}, "atoms_Å": "Al 0.000 0.000 0.000; C -0.515 -0.426 -4.068; H -0.696 -1.503 -4.077; H 0.536 -0.279 -4.328; H -1.146 0.058 -4.809; C -0.749 0.094 -2.691; O -0.052 -0.444 -1.772; C -1.684 1.105 -2.463; H -2.235 1.499 -3.303; C -1.950 1.614 -1.193; C -2.982 2.674 -0.999; H -2.511 3.548 -0.545; H -3.733 2.314 -0.292; H -3.464 2.960 -1.930; O -1.353 1.226 -0.136; C -1.431 -1.769 1.871; H -1.101 -1.441 2.873; H -2.386 -1.248 1.695; H -1.627 -2.846 1.966; N -0.400 -1.479 0.958; C 2.475 0.308 1.378; H 3.459 0.145 0.909; H 2.637 0.992 2.226; H 2.139 -0.649 1.781; N 1.515 0.828 0.443; C 1.928 2.074 -0.138; H 2.079 2.857 0.622; H 1.180 2.450 -0.842; H 2.877 1.981 -0.690"}}, {"species": "CH3", "spin_in_ωB97M-V": "doublet", "in_PBE0-D3(BJ)": {"bond_lengths_Å": {"C–H": [1.08]}, "atoms_Å": "C 0.000 0.000 0.000; H 0.208 0.568 0.894; H -0.318 -1.029 0.076; H 0.110 0.460 -0.970"}}, {"species": "Al(CH3C(O)CHC(CH2)O)(N(CH3)2)", "spin_in_ωB97M-V": "singlet", "in_PBE0-D3(BJ)": {"ligands": [{"ligand": "CH3C(O)CHC(CH2)O", "count": 1, "distances_Å": {"Al–O": [1.696, 1.712]}, "summed_bond_order": 1.41, "intrinsic_charge_e": -1.08}, {"ligand": "N(CH3)2", "count": 1, "distances_Å": {"Al–N": [1.748]}, "summed_bond_order": 0.92, "intrinsic_charge_e": -0.36}], "centre's_charge_e": {"intrinsic": 1.44, "Bader": 2.48}, "atoms_Å": "Al 0.000 0.000 0.000; C -3.145 0.778 2.190; H -3.030 0.076 3.004; H -3.998 1.440 2.184; C -2.245 0.828 1.201; O -1.173 -0.018 1.224; C -2.363 1.760 0.085; H -3.231 2.405 0.114; C -1.534 1.912 -0.965; C -1.766 2.906 -2.047; H -1.839 2.397 -3.012; H -2.675 3.479 -1.877; H -0.917 3.592 -2.112; O -0.400 1.189 -1.165; C 2.382 -0.963 -1.150; H 3.382 -0.720 -0.767; H 2.111 -0.198 -1.880; H 2.457 -1.921 -1.681; N 1.411 -1.028 -0.084; C 1.725 -2.026 0.912; H 0.970 -2.043 1.700; H 2.697 -1.829 1.384; H 1.772 -3.030 0.470"}}, {"species": "HN(CH3)2", "spin_in_ωB97M-V": "singlet", "in_PBE0-D3(BJ)": {"bond_lengths_Å": {"C–H": [1.09, 1.1], "C–N": [1.45], "N–H": [1.01]}, "atoms_Å": "C 0.000 0.000 0.000; H -0.868 -0.658 0.091; H -0.229 0.743 -0.765; H 0.844 -0.614 -0.354; N 0.241 0.653 1.266; H 0.952 1.363 1.157; C 0.626 -0.271 2.308; H 1.496 -0.897 2.051; H -0.209 -0.944 2.522; H 0.853 0.274 3.225"}}, {"species": "Al(N(CH3)2)2(CH3)", "spin_in_ωB97M-V": "singlet", "in_PBE0-D3(BJ)": {"ligands": [{"ligand": "CH3", "count": 1, "distances_Å": {"Al–C": [1.952]}, "summed_bond_order": 0.84, "intrinsic_charge_e": -0.38}, {"ligand": "N(CH3)2", "count": 2, "distances_Å": {"Al–N": [1.782]}, "summed_bond_order": 0.87, "intrinsic_charge_e": -0.39}], "centre's_charge_e": {"intrinsic": 1.16, "Bader": 2.38}, "atoms_Å": "Al 0.000 0.000 0.000; C -0.789 -0.484 -1.718; H -1.799 -0.081 -1.823; H -0.868 -1.571 -1.819; H -0.200 -0.130 -2.567; C -2.205 -0.927 1.482; H -2.155 -1.756 2.203; H -2.402 -1.358 0.499; H -3.077 -0.315 1.756; N -0.991 -0.148 1.473; C -0.742 0.467 2.751; H 0.124 1.129 2.708; H -0.560 -0.275 3.542; H -1.601 1.073 3.073; C 2.507 0.557 1.292; H 2.799 1.572 1.600; H 1.987 0.090 2.129; H 3.437 -0.006 1.129; N 1.688 0.561 0.106; C 2.412 1.065 -1.035; H 2.736 2.105 -0.887; H 1.795 1.039 -1.935; H 3.316 0.472 -1.235"}}, {"species": "CH3C(O)CHCO", "spin_in_ωB97M-V": "singlet", "in_PBE0-D3(BJ)": {"bond_lengths_Å": {"C–H": [1.08, 1.09], "C–C": [1.32, 1.47, 1.51], "C–O": [1.15, 1.21]}, "atoms_Å": "C 0.000 0.000 0.000; H -0.542 -0.841 -0.424; H 0.526 0.530 -0.798; H 0.750 -0.366 0.705; C -0.971 0.925 0.684; O -2.165 0.742 0.661; C -0.413 2.088 1.390; H -1.083 2.780 1.883; C 0.881 2.327 1.450; O 2.015 2.519 1.491"}}], "relaxed_again_in_plane_waves": {"method": "From the same search, relaxed in rev-vdW-DF2 with the spin held, and with vibrations by finite differences. Its entropy is harmonic, at 1 bar, with softer modes raised to 50 cm⁻¹.", "species": [{"species": "Al(N(CH3)2)2(acac)", "in_rev-vdW-DF2": {"spin": "singlet", "entropy_at_298_K_J_per_mol_K": 589, "wavenumbers_cm⁻¹_(imaginary_as_negative)": "23 38 44 62 85 87 94 98 155 157 160 190 205 229 242 246 246 260 272 286 287 372 389 390 410 480 542 602 604 646 676 687 779 937 937 985 988 1003 1007 1018 1020 1060 1060 1083 1083 1129 1129 1164 1170 1179 1261 1267 1283 1347 1350 1387 1397 1398 1418 1419 1419 1420 1421 1424 1426 1429 1435 1444 1453 1454 1472 1473 1528 1542 2829 2829 2836 2840 2844 2844 2856 2857 2953 2954 2984 2985 2989 2992 3008 3009 3056 3057 3122"}}]}, "run_times": ["search over shapes, conformers and spins, with the learned potential OrbMol-v2, 2 runs (29 to 33 atoms): 199 to 270 s each on 16 vCPUs (AMD EPYC).", "rev-vdW-DF2 relaxations and vibrations in plane waves, in the DFT code (33 atoms): 2,078 s on 16 vCPUs (AMD EPYC).", "single points in four functionals in plane waves, in the DFT code, 7 runs (23 to 33 atoms): 90 to 308 s each on 16 vCPUs (AMD EPYC).", "PBE0-D3(BJ) relaxations and vibrations, in the DFT code, 2 runs (29 to 33 atoms): 182 to 797 s each on 16 vCPUs (AMD EPYC).", "single points in four functionals, with PBE0's charges and bond orders, in the DFT code, 3 runs (29 to 33 atoms): 119 to 199 s each on 16 vCPUs (AMD EPYC).", "survey of the ways to fall apart, with the learned potential OrbMol-v2 (33 atoms): 143 s on 16 vCPUs (AMD EPYC).", "CCSD(T) in a triple-zeta basis, and MP2 in a quadruple-zeta one, in the DFT code, 4 runs (24 to 33 atoms): 55 to 148 s each on one H200.", "search over shapes, conformers and spins, with the learned potential OrbMol-v2, 9 runs (4 to 24 atoms): 13 to 186 s each on 4 vCPUs (AMD EPYC, Intel Xeon).", "PBE0-D3(BJ) relaxations and vibrations, in the DFT code, 4 runs (19 to 24 atoms): 158 to 326 s each on 8 vCPUs (AMD EPYC).", "single points in four functionals, with PBE0's charges and bond orders, in the DFT code, 4 runs (19 to 24 atoms): 71 to 186 s each on 8 vCPUs (AMD EPYC).", "single points in four functionals in plane waves, in the DFT code, in which at least one calculation stopped for want of memory, 3 runs (23 to 24 atoms): 117 to 176 s each on 8 vCPUs (AMD EPYC).", "PBE0-D3(BJ) relaxations and vibrations, in the DFT code, 5 runs (4 to 14 atoms): 8 to 58 s each on 4 vCPUs (AMD EPYC).", "single points in four functionals, with PBE0's charges and bond orders, in the DFT code, 5 runs (4 to 14 atoms): 8 to 64 s each on 4 vCPUs (AMD EPYC).", "CCSD(T) in a triple-zeta basis, and MP2 in a quadruple-zeta one, in the DFT code, 3 runs (9 to 10 atoms): 8 to 28 s each on 8 vCPUs (AMD EPYC).", "single points in four functionals in plane waves, in the DFT code, 6 runs (4 to 19 atoms): 61 to 239 s each on 8 vCPUs (AMD EPYC).", "CCSD(T) in a triple-zeta basis, and MP2 in a quadruple-zeta one, in the DFT code, 2 runs (14 to 19 atoms): 371 to 1,094 s each on 16 vCPUs (AMD EPYC).", "CCSD(T) in a triple-zeta basis, and MP2 in a quadruple-zeta one, in the DFT code (4 atoms): 4 s on 4 vCPUs (AMD EPYC).", "search for a saddle point, with the learned potential OrbMol-v2, 5 runs (33 atoms): 559 to 1,059 s each on 16 vCPUs (AMD EPYC).", "CCSD(T) in a triple-zeta basis, and MP2 in a quadruple-zeta one, in the DFT code, 2 runs (23 atoms): 270 to 681 s each on 32 vCPUs (AMD EPYC).", "PBE0-D3(BJ) saddle search and vibrations, in the DFT code (33 atoms): 209 s on 16 vCPUs (AMD EPYC)."]}